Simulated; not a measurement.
{"formula": "LaSiP3", "space_group": "P2_1/c", "property": "point defect", "of": {"defect": "La vacancy"}, "method": {"name": "HSE06 supercell at one k-point, with the atoms held where r²SCAN left them after a search in PBEsol, and corrected for its size", "program": "VASP 6.6.1, with our DFT code for the band gap and the permittivities, and pydefect 0.10.1 for the correction"}, "notes": ["Charges from +3 to −3 were calculated, in a supercell of 80 atoms whose images lie 11.4 Å apart. There, at one mean-value k-point, away from Γ, VASP relaxed 13 defect structures with PBEsol, and then, with r²SCAN, the best at each charge that the defect held. A relaxation stops, often at its first step in the second functional, once it is predicted to gain under 4 meV more in the first or 8 meV in the second, and that gain is counted. One that runs out of steps may have up to 50 meV left. The size correction (after Kumagai and Oba) uses a static permittivity of 17.0 to 19.3 by axis."], "caution": "Some of these results are doubtful; see the notes after them.", "values": {"host_band_gap_eV": 1.27, "stable_charges": null, "transition_levels": [{"charges": "0/-1", "above_valence_band_eV": null, "below_conduction_band_eV": null}, {"charges": "-1/-3", "above_valence_band_eV": null, "below_conduction_band_eV": null}]}, "structure": {"cell": {"a": 4.359, "b": 12.88, "c": 7.904, "beta": 93.62}, "sites": [["La", "4e", 0.1724, 0.1876, 0.0402], ["Si", "4e", 0.4724, 0.5542, 0.82], ["P", "4e", 0.1601, 0.058, 0.4555], ["P", "4e", 0.3213, 0.7099, 0.7429], ["P", "4e", 0.3321, 0.526, 0.3986]], "relaxed_in": "r²SCAN", "starting_structure": "a calculated one from the Open Quantum Materials Database"}, "ground_state": {"method": "r²SCAN", "program": "our DFT code", "energy_above_hull_meV_per_atom": 5, "magnetic_order": "none"}, "notes_on_the_results": {"notes": ["VASP then ran HSE06 on three of the defect's structures and on the perfect cell, with the atoms held. Those are the states that were stable in r²SCAN or might become so, and the hybrid hasn't tested any other charge. The valence-band top is the perfect cell's highest level, moved by r²SCAN's step from its k-point to the true top, and the gap of 1.3 eV is HSE06's by our DFT code.", "The study in r²SCAN has these doubts. A separate search, for the crystal's doping limits, found this defect lower, with a formation energy at the valence-band top of 4.49 eV at a charge of −2. So which charges are stable isn't settled, nor is any level or energy that this undercuts. Two or more of the vacancy's holes can bond the anions around it in many ways, and the search began from few of those. In our tests on cations' vacancies a wider one lowered some states by over 1 eV, and changed the stable charges of 25 of 38, mostly by adding a positive one low in the gap. So at the charges that hold that many holes the energy may be too high, and a stable charge or a level may be missing or wrong. Whether a charge more positive than −2 is stable isn't known, since that turns on an energy that this method can't give. The hybrid ran only on its structures, so a level beside a charge of −1, −2 and −3 isn't settled here either.", "As the Fermi level rises through the gap, the defect's charge seems to go from 0 to −1, then −3. (0/−1) isn't settled: at a charge of 0, not every starting structure settled in the search for a distortion that traps its hole. (−1/−3) isn't settled: at a charge of −2, its hole might trap itself in so polar a crystal, and no distortion that would trap it was calculated. The charge of −1 may not be stable at all, since the state at a charge of −2 may lie lower. It isn't known whether the defect can turn positive.", "Counting from the valence-band top, the study from r²SCAN's energies, in the same gap, has (0/−1) not settled; (−1/−3) unsettled at 0.49 eV. Not all of that study's levels are settled.", "At a charge of −1, its 8 nearest P (at first 3.01 to 3.34 Å away) move by up to 0.2 Å outwards and 0.3 Å inwards. At a charge of −3, its 8 nearest P (at first 3.01 to 3.34 Å away) move by up to 0.2 Å outwards.", "In HSE06 some of the charge is in a band at a charge of 0, so that state is left out.", "At a charge of −1 a carrier has a wide orbital, which in so small a cell gains up to 0.07 eV too much by exchange with itself, so it may be bound that much less.", "Much of the conduction-band bottom lies on La, whose 4f levels r²SCAN misplaces, so the defect's levels are less sure than usual.", "These further numbers aren't settled. A state at a charge of 0 isn't counted, since some of the charge is in a band. If it is counted, then by HSE06's own states, at 0, −1 and −3, (0/−1) lies 0.05 eV above the valence-band top, and (−1/−3) lies 0.63 eV below the conduction-band bottom. The energy of so spread a hole depends on the cell. At its one k-point, the perfect crystal's highest filled level lies 0.18 eV below the valence-band top, and the hole gains up to 0.07 eV by exchange with itself.", "The remaining notes are on the crystal's structure and ground state.", "The crystal lies 5 meV per atom above another structure of this formula, one from the Materials Project in space group Pna2_1.", "At its size, the gap in r²SCAN is typically 20 to 40% too narrow, by our tests, and can be under half the real one."], "on_the_method": {"known_error": "This sort of defect wasn't checked systematically, but donors' levels deeper than 0.1 eV were 0.3 eV from measured ones on average, and anion vacancies' 0.5 eV."}}, "run_times": {"this_property": ["Our DFT code, r²SCAN single point (20 atoms, 24 k-points): 12 s on 4 vCPUs (AMD EPYC).", "Our DFT code, HSE06 single point with band energies (20 atoms, 54 k-points, bands at 5 k-points): 4.9 min on 32 vCPUs (AMD EPYC).", "Our DFT code, r²SCAN single point with band energies (20 atoms, 48 k-points, bands at 4 k-points): 16 s on 4 vCPUs (AMD EPYC).", "Our DFT code, r²SCAN DFPT Γ-point phonons, permittivity and Born charges with their ground state (20 atoms, 56 k-points, further k-points of its own for the field's response): 2.0 min on 16 vCPUs (AMD EPYC).", "pydefect, finite-size charge corrections, 16 runs: 2 to 3 s each on 4 vCPUs, summing to 39 s.", "Its runs, timed or not, include those on the perfect crystal, and the semilocal search for the defect's structures."]}}